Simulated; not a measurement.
{"conductor": "Hf (hcp)", "boundary": "(30-31)[1-210] symmetric tilt boundary", "disorientation_deg": 21, "series": ["The resistance of grain boundaries in Hf (hcp): symmetric tilt about [1-210]", "The resistance of grain boundaries in Hf (hcp): twins by 180° about the boundary's normal", "The resistance of the (30-31)[1-210] symmetric tilt boundary in hcp conductors"], "method": "Landauer transmission at zero bias between two semi-infinite perfect crystals, from plane-wave PAW DFT in our DFT code, in r²SCAN, PBEsol, LAK (the meta-GGA of Lebeda, Aschebrock and Kümmel) and PBEsol+SOC (with spin–orbit coupling), all on one structure. The junction's potential comes from a slab of 122 atoms, with about 15 Å or more of each crystal, k-points that span 38 Å or more, a Gaussian smearing of 0.1 eV and no search for lower electronic states. Each crystal's potential comes from a bulk run of its own. The plane waves fade out smoothly around 330 eV in r²SCAN, 300 eV in PBEsol, 570 eV in LAK and 300 eV in PBEsol+SOC. The conductance per area, G, is averaged over the electrons' energies at 300 K, with the atoms at rest, and is summed over 586 inequivalent k-points in r²SCAN, which the program refined. With G₁ and G₂ the perfect crystals' ballistic conductances, the specific resistance is 1/G − (1/G₁ + 1/G₂)/2, a formula that takes the arriving electrons' directions to be randomised. 1 fΩ m² is 10⁻¹⁵ Ω m². In r²SCAN, PBEsol, LAK and PBEsol+SOC we left out the program's second self-consistent run, at 300 K and on refined k-points.", "structure_found_by": "The clean boundary is flat, ordered and at 0 K. 2,584 trials on interatomic potentials, ranked by the learned potential PET-MAD, proposed its forms. r²SCAN relaxed the best in a periodic bicrystal, whose boundaries are about 14 Å apart, and this is the lowest that ended soundly, or the simplest that ties with it. It was then set between two perfect crystals at r²SCAN's lattice, which were held at the offset of that bicrystal's grains, and r²SCAN relaxed the 26 Å between them again, in a slab with about 7 Å or more of each.", "tests": "On 15 ordered grain boundaries in 11 conductors, 25 Å of each crystal in the slab changed the resistance by at most 0.5%. Relaxing a region about 10 Å thicker around each of those boundaries changed its resistance by at most 2%. As a second code, SIESTA with TBtrans repeated 200 of our smaller ordered boundaries in PBEsol, on the same structures and by the same formula. Of those, 95 had a guest, and 183 were drawn at random. It gave no result on 2 more. Our DFT code's whole resistance differed from SIESTA's by a median 1.3%, and by at most 20%.", "lab_check": "This method missed its lab check. As a share of what measured polycrystals show for each boundary crossed, which is itself uncertain by up to twofold, the median resistance of clean coincidence boundaries was about 90% in Al, 20% in Cu and 20% in Ni. Against less certain measurements it was about 50% in Au and 80% in Mo. Aluminium's coherent twin resisted 9 times as much as in its one measurement, in each of two programs. Earlier studies by this method missed too, as real boundaries in bulk metals resisted more than the calculated ones.", "results": {"r²SCAN": {"specific_resistance_fOhm_m2": 2.95, "conductance_per_fOhm_m2": 0.2039, "perfect_crystal's_ballistic_conductance_per_fOhm_m2": 0.513, "percent_of_channels_reflected": 60.2, "program's_estimate_of_the_k_sum's_error_in_the_conductance_percent": 0.8}, "PBEsol": {"specific_resistance_fOhm_m2": 2.8, "conductance_per_fOhm_m2": 0.2116, "perfect_crystal's_ballistic_conductance_per_fOhm_m2": 0.52, "percent_of_channels_reflected": 59.3, "program's_estimate_of_the_k_sum's_error_in_the_conductance_percent": 0.9}, "LAK": {"specific_resistance_fOhm_m2": 3.1, "conductance_per_fOhm_m2": 0.1968, "perfect_crystal's_ballistic_conductance_per_fOhm_m2": 0.505, "percent_of_channels_reflected": 61.0, "program's_estimate_of_the_k_sum's_error_in_the_conductance_percent": 0.9}, "PBEsol+SOC": {"specific_resistance_fOhm_m2": 2.82, "conductance_per_fOhm_m2": 0.2079, "perfect_crystal's_ballistic_conductance_per_fOhm_m2": 0.502, "percent_of_channels_reflected": 58.5, "program's_estimate_of_the_k_sum's_error_in_the_conductance_percent": 0.9}}, "range_across_methods_as_percent_of_their_mean": 10.2, "resistivity_that_one_such_boundary_across_a_line_every_10_nm_would_add_uOhm_cm": {"r²SCAN": 29.5, "PBEsol": 28.0, "LAK": 31.0, "PBEsol+SOC": 28.2}, "copper_calculated_likewise": {"boundary": "Σ5 (210)[001] symmetric tilt boundary", "specific_resistance_fOhm_m2": {"r²SCAN": 0.142, "PBEsol": 0.14, "LAK": 0.146}, "this_boundary's_over_that": {"r²SCAN": 21, "PBEsol": 20, "LAK": 21}}, "the_boundary": {"about": "In r²SCAN, for the clean boundary in the periodic bicrystal. A bond joins atoms within 3.84 Å. An atom is disturbed if its neighbours lie, as a root mean square, over a tenth of the shortest bond from their places in either grain.", "lattice_constants_A": [3.198, 3.198, 5.047], "energy_J_m2": 0.785, "excess_volume_A3_per_A2": 0.18, "repeat's_area_A2": 49.2, "the_boundary's_plane_is": "no mirror or glide plane", "disturbed_atoms_per_nm2": 26.4, "net_bonds_missing_per_nm2": 4.1, "shortest_distances_A": {"bicrystal": {"Hf–Hf": 2.78}, "bulk": {"Hf–Hf": 3.13}}}, "its_electrons": {"method": "r²SCAN", "percent_reflected_at_0.15_eV_below_the_Fermi_level_at_it_and_0.15_eV_above": [62, 60, 60]}, "structure": {"repeat_in_the_plane_A": [[3.1985, 0.0, 0.0], [-1.5992, 15.3908, 0.0]], "lower_crystal": {"fills_the_heights_below_A": 0.984, "vectors_A": [[-3.1985, 0.0, 0.0], [-1.5992, -15.3908, 0.0], [0.0, -4.9641, 0.9082]], "atoms_A": [["Hf", -0.8, 10.079, 6.66], ["Hf", 0.8, 12.727, 7.115]]}, "atoms_between_A": [["Hf", -0.8, 9.079, 1.205], ["Hf", 0.8, 11.727, 1.658], ["Hf", 2.399, 4.118, 2.113], ["Hf", 0.8, 6.77, 2.574], ["Hf", 0.8, 14.539, 3.028], ["Hf", 0.8, 1.795, 3.48], ["Hf", 0.8, 9.575, 3.948], ["Hf", -0.8, 12.217, 4.392], ["Hf", 0.8, 4.608, 4.817], ["Hf", 2.399, 7.271, 5.324], ["Hf", -0.8, 15.038, 5.743], ["Hf", 2.399, 2.295, 6.208], ["Hf", -0.8, 10.069, 6.697], ["Hf", 0.8, 12.721, 7.095], ["Hf", 2.399, 5.097, 7.51], ["Hf", 0.8, 7.776, 8.07], ["Hf", 2.399, 0.171, 8.466], ["Hf", 0.8, 2.801, 8.95], ["Hf", 0.8, 10.542, 9.447], ["Hf", -0.8, 13.241, 9.757], ["Hf", 0.8, 5.516, 10.124], ["Hf", -0.8, 8.207, 10.892], ["Hf", 0.8, 0.751, 11.201], ["Hf", 2.399, 3.468, 12.122], ["Hf", -0.8, 11.078, 12.167], ["Hf", 0.8, 13.793, 12.297], ["Hf", 0.8, 6.006, 12.857], ["Hf", 0.8, 8.934, 13.671], ["Hf", 2.399, 1.12, 13.956], ["Hf", -0.8, 14.078, 14.803], ["Hf", 0.8, 3.661, 15.125], ["Hf", 2.399, 6.478, 15.275], ["Hf", -0.8, 11.141, 15.412], ["Hf", 0.8, 8.702, 16.6], ["Hf", 0.8, 0.835, 16.788], ["Hf", 0.8, 13.503, 17.318], ["Hf", 0.8, 5.799, 17.821], ["Hf", 2.399, 3.168, 18.051], ["Hf", 0.8, 10.796, 18.647], ["Hf", -0.8, 8.134, 19.205], ["Hf", 2.399, 0.373, 19.498], ["Hf", -0.8, 13.091, 20.038], ["Hf", 2.399, 5.291, 20.477], ["Hf", 0.8, 2.658, 20.851], ["Hf", -0.8, 10.288, 21.39], ["Hf", 0.8, 7.615, 21.867], ["Hf", -0.8, 15.252, 22.251], ["Hf", 0.8, 12.6, 22.755], ["Hf", 0.8, 4.797, 23.189], ["Hf", 2.399, 2.16, 23.615], ["Hf", 0.8, 9.779, 24.105], ["Hf", 2.399, 7.12, 24.563], ["Hf", 0.8, 14.749, 25.0], ["Hf", -0.8, 12.099, 25.462], ["Hf", 2.399, 4.307, 25.92], ["Hf", 0.8, 1.663, 26.37]], "upper_crystal": {"fills_the_heights_above_A": 26.596, "vectors_A": [[3.1985, 0.0, 0.0], [1.5992, 15.3908, 0.0], [0.0, 4.9641, 0.9082]], "atoms_A": [["Hf", 2.399, 5.312, 20.465], ["Hf", 0.8, 2.664, 20.919]]}}, "run_times": ["r²SCAN relaxation between two leads, in our DFT code (86 atoms): 199 s on 32 vCPUs (AMD EPYC).", "r²SCAN transmission in our DFT code (122 atoms): 5,343 s on 32 vCPUs (Intel Xeon).", "PBEsol transmission in our DFT code (122 atoms): 3,229 s on 32 vCPUs (Intel Xeon).", "LAK transmission in our DFT code (122 atoms): 3,872 s on 32 vCPUs (Intel Xeon).", "PBEsol+SOC transmission in our DFT code (122 atoms): 592 s on one H100."]}